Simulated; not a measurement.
{"formula": "Sc2SeS2", "space_group": "Immm", "property": "surface energy and band edges", "of": {"face": "(1 0 3)", "termination": "S, with Sc2Se at 0.19 Å beneath it as cut"}, "method": {"name": "r²SCAN on a slab, with HSE06 for the band edges that are marked so", "program": "dft", "known_error": "In our tests on ten faces, ionisation energies were on average 0.4 eV off in HSE06 and 0.8 in r²SCAN, and up to 1.1 and 1.7 too low (MgO), and seven faces' affinities 0.3 and 0.4 eV off on average, and up to 0.9 and 1.2; the surface energy is untested."}, "notes": ["The cut breaks 4.8 Sc–S (2.56 Å) and 4.8 Sc–Se (2.70 Å) bonds per nm², for the two new faces together.", "The slab is bare and stoichiometric. A learned potential (PET-OMat) chose its cut and starting positions, from which r²SCAN relaxed it, with its middle held. A reconstruction may have been missed.", "The remaining notes are on the crystal's structure and ground state.", "The gap in r²SCAN is typically 20 to 30% too narrow, by our tests."], "values": {"surface_energy_J_per_m2": 0.57, "ionisation_energy_eV": 5.82, "electron_affinity_eV": 4.25, "ionisation_energy_hse06_eV": 6.11, "electron_affinity_hse06_eV": 3.98, "gap_at_face_eV": 1.57, "tensile_surface_stress_averaged_over_directions_N_per_m": 1.4, "outer_atoms_move_out_from_slab_middle_A": {"S": 0.29}}, "structure": {"cell": {"a": 3.765, "b": 5.112, "c": 11.86}, "sites": [["Sc", "4i", 0, 0, 0.1631], ["Se", "2b", 0, 0.5, 0.5], ["S", "4j", 0.5, 0, 0.3098]], "relaxed_in": "r²SCAN", "starting_structure": "a calculated one, made by putting other elements into a structure from the Materials Project or the Crystallography Open Database and relaxing it with the learned potential PET-OMat", "slab": {"atoms": 40, "thickness_A": 21.8, "surface_cell": {"a": 5.11, "b": 8.58, "gamma": 107.3}}}, "ground_state": {"method": "r²SCAN", "program": "dft", "energy_above_hull_meV_per_atom": 13, "magnetic_order": "none"}, "run_times": {"this_property": ["The learned potential PET-OMat, first guess at the structure, which DFT may not use (5 atoms): 8 s on 4 vCPUs (Intel Xeon).", "The learned potential PET-OMat, screening and relaxations of candidate slabs, 3 runs (at most 128 atoms): from 22 s (1 face) to 2.1 min (14 faces) on 16 vCPUs, summing to 2.8 min.", "r²SCAN relaxation in a fixed cell (15 atoms, 15 k-points, cell with vacuum, 5 steps): 14 s on 4 vCPUs (AMD EPYC 9R45).", "r²SCAN relaxation in a fixed cell, 5 runs (cell with vacuum): from 17 s (25 atoms, 15 k-points, 6 steps) to 29 s (40 atoms, 10 k-points, 6 steps) on 16 vCPUs (AMD EPYC), summing to 1.8 min.", "r²SCAN single point, 9 runs: from 3 s (5 atoms, 108 k-points) to 37 s (30 atoms, 12 k-points, cell with vacuum) on 4 vCPUs, summing to 2.7 min.", "r²SCAN single point, 3 runs (12 k-points, cell with vacuum): from 14 s (30 atoms) to 16 s (40 atoms) on 16 vCPUs (AMD EPYC), summing to 46 s.", "r²SCAN single point with band energies, 3 runs (cell with vacuum): from 26 s (25 atoms, 18 k-points, bands at 32 k-points) to 40 s (40 atoms, 12 k-points, bands at 29 k-points) on 16 vCPUs (AMD EPYC), summing to 98 s.", "r²SCAN single point with band energies (5 atoms, 72 k-points, bands at 1 k-point): 6 s on 4 vCPUs (AMD EPYC).", "HSE06 single point with band energies (5 atoms, 72 k-points, bands at 3 k-points): 8 s on 16 vCPUs (AMD EPYC).", "HSE06 single point, 3 runs (cell with vacuum): from 2.4 min (15 atoms, 8 k-points) to 8.6 min (30 atoms, 6 k-points) on 16 vCPUs (AMD EPYC), summing to 18 min.", "Together these used 6.8 vCPU-hours.", "These runs were for 3 cuts of its faces together."]}}